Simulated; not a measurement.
{"formula": "Ta2CAs", "space_group": "P6_3/mmc", "property": "optical response and colour of a metal", "method": {"name": "r²SCAN", "program": "dft", "known_error": "In our tests on 21 metals, its reflectance near 633 nm missed the measured one by 4 percentage points in the median, but by 19 to 28 in copper, TiN and AuAl₂, and in an earlier test by 38 in VN."}, "notes": ["The spectrum is that of independent particles, without local fields or spin–orbit coupling. The free electrons' damping isn't calculated, but taken as 0.1 eV. The transitions between bands are smeared by 0.1 eV, and their lifetimes, which would smooth peaks and dips, are left out.", "A reflectance is a flat surface's at normal incidence, and the colour is that of its mirror reflection in daylight. They and ε are means over polarisations. The film is free-standing and has that mean ε, and the sunlight is AM1.5G. The sphere is far smaller than the wavelength, and a value for a range is a mean over photon energy.", "The lowest plasmon is taken as the first energy at which ε₁ rises through zero with an ε₂ under 2, or under 5 if that zero is sharp. The strongest peak of energy loss can lie far higher. Over 8 eV ε₁ often grazes zero, so the plasmon can be many eV wide, and another zero could have counted. Its energy hasn't been tested against measurement."], "values": {"unscreened_plasma_energy_of_free_electrons_eV": 5.44, "least_unscreened_plasma_energy_over_polarisations_eV": 5.24, "polarisation_of_plasmon_and_onset": "none, as they are those of the mean ε", "lowest_plasmon_eV": 22.35, "interband_onset_eV": null, "reflectance_percent": {"450 nm": 46, "550 nm": 53, "633 nm": 54, "650 nm": 54}, "permittivity_at_633_nm": {"ε1": 0.04, "ε2": 22}, "interband_ε2": {"0.5 eV": 13, "0.75 eV": 20, "1 eV": 30, "1.25 eV": 36, "1.5 eV": 27, "2 eV": 22, "3 eV": 13, "5 eV": 13}, "colour_CIELAB": {"L*": 78, "a*": 0, "b*": 6, "C*": 6}, "sunlight_absorbed_by_an_opaque_piece_percent": 43, "daylight_through_a_10_nm_film_percent": 23, "width_of_hyperbolic_range_eV": 0.0, "absorption_of_a_small_sphere_in_water_um2_per_um3": {"400 to 700 nm": 14, "700 to 1350 nm": 4.8}, "mean_interband_ε2_from_800_to_2500_nm": 27}, "structure": {"cell": {"a": 3.335, "c": 11.791}, "sites": [["Ta", "4f", "1/3", "2/3", 0.5938], ["C", "2a", 0, 0, 0], ["As", "2c", "1/3", "2/3", 0.25]], "relaxed_in": "r²SCAN", "starting_structure": "a calculated one, made by putting other elements into a structure from the Materials Project or the Crystallography Open Database and relaxing it with the learned potential PET-OMat"}, "ground_state": {"method": "r²SCAN", "program": "dft", "energy_above_hull_meV_per_atom": 0, "magnetic_order": "none"}, "notes_on_the_results": {"notes": ["The free electrons' plasma energy is 5.44 eV (5.2 across c and 5.8 along c). The mean ε₁ first rises through zero at 0.86 eV, but with an ε₂ of 28 that is too damped to count as a plasmon. The lowest zero that is sharp, or has little loss, is the plasmon at 22.35 eV.", "Up to 8 eV, the mean ε₂ of the transitions between bands has local peaks of 39 at 1.2 eV and 17 at 4.1 eV. It is already over 1 at 0.3 eV, the lowest energy that is looked at, so no onset is given. A clear window, in which it stays under 1 just above the plasmon, is looked for only where the plasmon lies under 5 eV.", "At 633 nm, by axis, ε is 2.2 + 18i across c and −4.2 + 30i along c. Depending on the polarisation, it reflects 50% across c and 63% along c, a contrast of 12 points by the unrounded values.", "The absorption of a small sphere of it in water has no strong, clear peak between 0.5 and 5 eV, but rises to 40 μm² per μm³ by 5 eV. The sphere's plasmon needs ε₁ near −3.5 and a small ε₂.", "From 1.79 eV to 2.87 eV, ε₁ is negative for one polarisation and positive for another, and that is the widest of several such stretches. But to count as hyperbolic it has to be larger in size than ε₂ in both, and no such range is 0.05 eV wide. Within that stretch it comes nearest at 2.60 eV, where ε is 2.2 + 14i across c and −2.6 + 17i along c."]}, "run_times": {"this_property": ["r²SCAN single point with independent-particle optics (8 atoms, 676 k-points, 104 bands, k·p interpolation between the k-points): 66 s on 4 vCPUs (AMD EPYC)."]}}